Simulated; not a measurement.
{"material": "amorphous SiO₂/largely crystalline HfO₂ with an oxide layer of 75% Ho and 25% Ge", "family": "dipole layers between amorphous silica and largely crystalline hafnia", "design": {"dopant": "Ho", "codopant": "Ge", "share": 25}, "added_cations_1e14_per_cm2": {"Ge": 1.81, "Ho": 5.44}, "method": "Learned potentials made this structure. NEP89 quenched the two films, and PET-MAD relaxed them, and then, with every mass set to 25 u, melted the middle of the stack at 5000 K, held it at 3200 K for 4.5 ps, cooled it to 1400 K in 9 ps and then to 100 K, and relaxed it. r²SCAN in our DFT code at 500 eV (PAW, Γ point, dipole correction) then relaxed it for up to 12 steps, towards 0.12 eV/Å. Atoms tagged 0 stayed where the potentials put them, and those tagged 2 moved as one body. The undoped stacks' and crystalline oxides' values were calculated beforehand in our DFT code, with the same PAW files. A threshold shift is the vacuum step of a blank, which is the same stack with a layer of HfO₂, less this stack's. The learned potential is poor for open 4f shells, so it melted Y in place of Ho, and only the DFT relaxation tells the two apart. There Ho is trivalent, with its 4f electrons held in the core, so their levels are left out of the gap.", "check_against_measurements": "This method missed its check: for six elements, differences between mean shifts were 0.32 V off, where 0.25 was allowed and predicting no change gives 0.44. That supports a large change's direction, and not its size. The other quantities are unchecked. No measured shift was compared for Ge. No measured shift was compared for Ho.", "limits": "There is no silicon channel, gate metal or fixed charge, and the layer was put at the interface by hand. The potentials have no explicit long-range electrostatics. PET-MAD's energies favour large dipoles more than r²SCAN's do, so it probably exaggerates differences between layers. The slab's free faces can set its gap. The melt's height is fixed by an assumed volume for each oxide, which the added thickness mostly repeats.", "note": "This is one small glass. Its step scatters from glass to glass by 0.6 to 1.2 V, depending on the layer, so only the mean of many is a prediction. A state's shares are as our DFT code divides it among the atoms, and another division would give other shares.", "caution": "Some of these results are doubtful; see the notes after them.", "zero_of_the_shifts": "The blank only adds HfO₂ to HfO₂, which should shift nothing, yet its vacuum step lies 0.26 ± 0.05 V from that of the stack with no layer, for an unknown cause. So the zero of these shifts is unsure by about that much, and those from the blank were mostly more negative than the measured ones.", "threshold_shift_of_all_cells_V": {"mean": -0.332, "standard_error": 0.077, "cells": 127, "mean_from_the_stack_with_no_layer": -0.067}, "r2SCAN": {"vacuum_step_hafnia_less_silica_eV": -1.337, "slab_gap_eV": 4.456, "highest_filled_state_shares": {"O": 0.95, "Si": 0.0, "Hf": 0.01, "Ho": 0.02, "Ge": 0.02}, "lowest_empty_state_shares": {"O": 0.41, "Si": 0.0, "Hf": 0.59, "Ho": 0.01, "Ge": 0.0}, "threshold_shift_V": 0.321, "largest_force_left_eV_per_angstrom": 0.071, "dopants": {"Ge": {"effective_coordination_number": 3.91, "oxygen_bond_angstrom": 1.757, "share_of_its_oxygens_on_Si": 0.25, "share_of_its_oxygens_on_Hf": 0.38}, "Ho": {"effective_coordination_number": 4.98, "oxygen_bond_angstrom": 2.228, "share_of_its_oxygens_on_Si": 0.41, "share_of_its_oxygens_on_Hf": 0.45}}, "Si_O_Si_bridges": 43, "oxygens_on_one_Si": 10, "O_O_bonds": 0}, "structure_from_the_learned_potentials": {"cell_angstrom": [10.5, 10.5, 29.0], "elements": "O Si O O O Si Si Si Si O O Si O O O O Si O O O O O O Si O Si O O O O O Si O O O O Si O O Si O O Si O Si Si O O O Si Si Si Si O Si Si O Si O O O Si Si O O O O O O O O O O Hf O O O Hf Hf Hf O O O Hf O O O O Hf Hf Hf Hf O Hf Hf O O O O O Hf Hf O O O Hf Hf Hf O O O O O O O Hf O O O O O O O Hf O O Hf Hf Hf O O Hf O O O O Hf O O O O O O Hf O O Ho Ge Ho O Ge Ho O Ho O O O O O Ho Ho O O O O", "tags": "100111011111110000011000110101110111101010111000010100011101000001110001222211122121211111112122112221212221222211121112211212122111221122112212111111111111111111111", "positions_angstrom": [[3.056, 1.677, 12.735], [4.524, 10.298, 5.882], [1.972, 4.996, 6.427], [3.019, 10.357, 9.837], [2.378, 3.214, 10.595], [3.418, 0.257, 13.409], [3.104, 3.962, 6.998], [6.858, 5.952, 16.003], [6.242, 9.09, 11.087], [1.295, 5.885, 11.186], [7.103, 3.974, 18.228], [10.425, 1.062, 12.639], [1.402, 8.341, 10.471], [6.978, 4.939, 10.786], [4.598, 0.019, 7.52], [3.506, 0.895, 5.218], [0.924, 6.164, 6.893], [7.426, 4.479, 6.275], [9.435, 8.549, 8.591], [9.616, 6.927, 16.719], [6.584, 0.162, 11.38], [1.912, 10.171, 6.823], [0.801, 6.593, 8.462], [9.848, 1.529, 6.226], [2.562, 10.348, 14.759], [8.508, 7.606, 9.591], [3.828, 8.836, 5.657], [5.48, 6.635, 19.755], [4.62, 3.964, 6.331], [2.493, 4.269, 12.975], [3.738, 5.509, 10.981], [0.716, 6.898, 10.073], [3.237, 8.404, 8.176], [7.36, 2.472, 10.562], [4.899, 0.277, 14.023], [2.757, 6.777, 13.33], [2.035, 9.736, 10.98], [7.57, 10.186, 7.475], [6.299, 3.355, 12.879], [2.565, 8.672, 6.702], [8.896, 1.116, 12.192], [9.697, 3.078, 6.632], [6.33, 3.51, 11.299], [7.668, 8.478, 10.625], [2.6, 5.707, 12.158], [2.15, 1.126, 6.101], [9.974, 0.565, 7.539], [9.91, 5.659, 6.509], [6.497, 2.114, 6.862], [3.623, 4.156, 10.048], [7.138, 0.727, 6.291], [7.88, 1.019, 10.946], [8.919, 4.444, 6.98], [8.658, 4.427, 8.599], [4.135, 9.626, 8.804], [7.294, 5.063, 9.211], [5.289, 9.06, 9.756], [2.145, 2.899, 12.175], [6.092, 4.233, 8.477], [0.788, 0.093, 11.626], [2.488, 2.455, 6.997], [8.942, 10.105, 8.357], [6.124, 3.7, 6.933], [1.508, 7.546, 6.219], [8.492, 1.073, 5.446], [7.45, 6.643, 8.825], [8.718, 0.357, 9.75], [9.634, 6.822, 10.418], [3.309, 4.565, 8.463], [6.03, 0.002, 5.346], [0.724, 1.404, 5.369], [4.899, 3.281, 10.539], [3.618, 2.69, 21.964], [5.368, 3.807, 22.245], [0.121, 5.217, 21.763], [5.361, 5.178, 23.714], [3.768, 4.189, 18.078], [7.117, 0.15, 19.687], [7.126, 5.456, 19.567], [7.121, 1.224, 23.355], [7.119, 10.467, 21.773], [8.901, 1.315, 19.953], [1.867, 10.428, 23.727], [5.404, 2.748, 18.326], [7.116, 7.941, 21.956], [5.288, 9.318, 20.048], [1.957, 9.298, 20.109], [0.304, 9.172, 18.204], [2.021, 8.108, 18.129], [3.546, 0.249, 19.712], [10.498, 5.391, 19.687], [1.846, 2.871, 18.306], [3.606, 5.218, 21.763], [8.809, 2.638, 18.458], [8.872, 3.806, 22.248], [8.865, 5.18, 23.715], [7.854, 4.696, 15.726], [5.324, 4.111, 20.099], [8.874, 10.428, 23.725], [5.369, 10.429, 23.728], [5.366, 9.059, 22.255], [3.73, 5.473, 19.622], [3.615, 10.466, 21.771], [8.99, 2.304, 16.12], [0.121, 2.691, 21.966], [3.612, 6.469, 23.349], [1.869, 3.808, 22.252], [0.191, 0.18, 19.671], [0.12, 10.468, 21.767], [0.114, 7.942, 21.959], [5.372, 2.371, 23.774], [1.861, 7.621, 23.778], [5.292, 2.301, 16.323], [1.789, 3.812, 16.414], [1.867, 1.374, 19.959], [3.62, 1.221, 23.355], [9.937, 8.47, 14.142], [8.897, 6.608, 19.381], [7.512, 7.154, 14.989], [1.871, 2.37, 23.782], [5.366, 7.618, 23.777], [7.519, 0.66, 14.622], [5.315, 1.347, 19.815], [7.113, 6.471, 23.344], [8.831, 4.059, 20.142], [7.111, 5.217, 21.759], [5.37, 8.16, 18.21], [8.866, 9.059, 22.251], [0.12, 1.22, 23.355], [10.308, 4.202, 18.086], [8.962, 9.771, 16.5], [8.94, 8.349, 18.019], [7.122, 2.692, 21.961], [8.862, 7.621, 23.775], [6.848, 6.634, 17.533], [1.854, 4.098, 19.996], [1.864, 9.059, 22.252], [3.614, 7.942, 21.964], [10.401, 0.694, 14.235], [3.448, 1.588, 18.013], [1.865, 5.179, 23.725], [8.87, 2.371, 23.781], [3.757, 6.803, 17.972], [0.114, 6.473, 23.348], [0.599, 2.533, 12.5], [5.38, 8.962, 16.248], [6.484, 9.186, 14.332], [9.346, 7.083, 14.96], [1.605, 8.36, 14.236], [8.945, 9.324, 20.042], [9.07, 0.623, 15.44], [6.794, 2.822, 14.875], [10.231, 5.729, 14.346], [3.279, 5.487, 16.133], [2.95, 9.55, 12.362], [7.119, 9.173, 18.311], [1.627, 6.555, 19.338], [5.777, 8.446, 12.453], [5.36, 5.523, 15.604], [4.193, 0.325, 16.231], [10.182, 4.246, 15.848], [0.175, 1.641, 18.137], [7.148, 1.474, 18.131], [1.993, 7.471, 16.203], [3.58, 9.46, 18.051]]}, "structure_after_r2SCAN": {"cell_angstrom": [10.5, 10.5, 29.0], "elements": "O Si O O O Si Si Si Si O O Si O O O O Si O O O O O O Si O Si O O O O O Si O O O O Si O O Si O O Si O Si Si O O O Si Si Si Si O Si Si O Si O O O Si Si O O O O O O O O O O Hf O O O Hf Hf Hf O O O Hf O O O O Hf Hf Hf Hf O Hf Hf O O O O O Hf Hf O O O Hf Hf Hf O O O O O O O Hf O O O O O O O Hf O O Hf Hf Hf O O Hf O O O O Hf O O O O O O Hf O O Ho Ge Ho O Ge Ho O Ho O O O O O Ho Ho O O O O", "tags": "100111011111110000011000110101110111101010111000010100011101000001110001222211122121211111112122112221212221222211121112211212122111221122112212111111111111111111111", "positions_angstrom": [[3.074, 1.719, 12.636], [4.524, 10.298, 5.882], [1.972, 4.996, 6.427], [3.037, 10.419, 9.757], [2.276, 3.346, 10.628], [3.402, 0.257, 13.235], [3.104, 3.962, 6.998], [6.91, 5.778, 15.531], [6.258, 9.013, 11.018], [1.42, 6.103, 11.202], [7.194, 3.78, 17.738], [10.449, 1.186, 12.448], [1.242, 8.502, 10.321], [6.972, 4.814, 10.764], [4.598, 0.019, 7.52], [3.506, 0.895, 5.218], [0.924, 6.164, 6.893], [7.426, 4.479, 6.275], [9.435, 8.549, 8.591], [9.674, 6.703, 16.208], [6.733, 0.01, 11.513], [1.912, 10.171, 6.823], [0.801, 6.593, 8.462], [9.848, 1.529, 6.226], [2.593, 10.364, 14.613], [8.531, 7.57, 9.569], [3.828, 8.836, 5.657], [5.558, 6.423, 19.275], [4.62, 3.964, 6.331], [2.606, 4.357, 12.981], [3.816, 5.518, 10.939], [0.716, 6.973, 10.046], [3.237, 8.404, 8.176], [7.154, 2.292, 10.316], [4.915, 0.126, 13.709], [2.917, 6.798, 13.347], [1.937, 9.863, 10.806], [7.57, 10.186, 7.475], [6.221, 3.136, 12.692], [2.565, 8.672, 6.702], [8.924, 1.463, 12.047], [9.697, 3.078, 6.632], [6.247, 3.378, 11.138], [7.695, 8.4, 10.626], [2.723, 5.791, 12.125], [2.15, 1.126, 6.101], [9.974, 0.565, 7.539], [9.91, 5.659, 6.509], [6.497, 2.114, 6.862], [3.577, 4.171, 10.026], [7.138, 0.727, 6.291], [7.864, 0.999, 10.912], [8.919, 4.444, 6.98], [8.658, 4.427, 8.599], [4.135, 9.626, 8.804], [7.293, 5.047, 9.208], [5.361, 9.125, 9.675], [2.169, 2.988, 12.21], [6.092, 4.233, 8.477], [0.782, 0.41, 11.281], [2.488, 2.455, 6.997], [8.942, 10.105, 8.357], [6.124, 3.7, 6.933], [1.508, 7.546, 6.219], [8.492, 1.073, 5.446], [7.446, 6.622, 8.822], [8.743, 0.283, 9.784], [9.648, 6.762, 10.388], [3.309, 4.565, 8.463], [6.03, 0.002, 5.346], [0.724, 1.404, 5.369], [4.791, 3.205, 10.428], [3.709, 2.491, 21.468], [5.459, 3.608, 21.749], [0.212, 5.018, 21.267], [5.452, 4.978, 23.218], [3.843, 3.994, 17.605], [7.219, -0.056, 19.193], [7.213, 5.258, 19.076], [7.212, 1.024, 22.858], [7.21, 10.268, 21.277], [9.002, 1.118, 19.464], [1.958, 10.228, 23.23], [5.476, 2.587, 17.89], [7.206, 7.742, 21.46], [5.391, 9.116, 19.576], [2.056, 9.108, 19.631], [0.377, 8.941, 17.765], [2.128, 7.937, 17.754], [3.622, 0.089, 19.249], [10.594, 5.184, 19.201], [1.934, 2.724, 17.776], [3.697, 5.018, 21.267], [8.908, 2.451, 17.982], [8.963, 3.606, 21.752], [8.956, 4.981, 23.219], [7.922, 4.534, 15.26], [5.422, 3.918, 19.616], [8.964, 10.229, 23.229], [5.46, 10.229, 23.232], [5.457, 8.859, 21.759], [3.793, 5.277, 19.112], [3.706, 10.267, 21.275], [9.088, 2.154, 15.678], [0.212, 2.491, 21.47], [3.703, 6.27, 22.853], [1.96, 3.609, 21.756], [0.272, -0.002, 19.176], [0.211, 10.269, 21.271], [0.205, 7.743, 21.462], [5.463, 2.171, 23.278], [1.952, 7.422, 23.282], [5.368, 2.123, 15.914], [1.864, 3.741, 15.933], [1.933, 1.182, 19.486], [3.71, 1.022, 22.858], [9.977, 8.288, 13.678], [8.997, 6.398, 18.898], [7.556, 6.988, 14.523], [1.962, 2.171, 23.286], [5.457, 7.419, 23.28], [7.567, 0.487, 14.304], [5.411, 1.144, 19.33], [7.204, 6.272, 22.848], [8.93, 3.859, 19.65], [7.202, 5.017, 21.263], [5.456, 7.95, 17.769], [8.957, 8.859, 21.755], [0.211, 1.02, 22.859], [10.395, 4.014, 17.591], [9.068, 9.567, 16.084], [9.024, 8.107, 17.555], [7.213, 2.492, 21.465], [8.953, 7.421, 23.279], [6.942, 6.436, 17.071], [1.926, 3.891, 19.495], [1.955, 8.859, 21.756], [3.705, 7.742, 21.468], [10.46, 0.426, 13.886], [3.523, 1.422, 17.571], [1.956, 4.979, 23.229], [8.96, 2.172, 23.285], [3.822, 6.626, 17.484], [0.205, 6.273, 22.852], [0.646, 2.648, 12.671], [5.459, 8.757, 15.829], [6.551, 9.038, 14.009], [9.384, 6.874, 14.449], [1.583, 8.426, 14.024], [9.021, 9.124, 19.566], [9.126, 0.447, 15.087], [6.91, 2.635, 14.585], [10.253, 5.525, 13.817], [3.283, 5.467, 15.5], [2.766, 9.6, 12.216], [7.214, 8.952, 17.839], [1.736, 6.353, 18.922], [5.636, 8.27, 12.252], [5.399, 5.38, 15.174], [4.349, 0.159, 15.902], [10.261, 4.102, 15.358], [0.273, 1.443, 17.631], [7.251, 1.274, 17.645], [1.979, 7.372, 15.831], [3.69, 9.282, 17.616]]}, "notes_on_the_results": {"known_limit": "Where our DFT code holds a lanthanide's 4f shell in the core, it uses pslibrary's PAW files with an added f projector. That projector was set by agreement with VASP, so a repeat in VASP isn't wholly independent. "}, "run_times": ["melt and quench of 2 cells with the learned potential PET-MAD, 64 runs (165 atoms): 2,125 to 6,753 s each on 4 vCPUs (AMD EPYC, Intel Xeon).", "r²SCAN relaxation in our DFT code, 128 runs (165 atoms): 125 to 867 s each on 16 vCPUs (AMD EPYC, Intel Xeon).", "HSE06 single point in our DFT code, 4 runs (165 atoms): 452 to 1,089 s each on 16 vCPUs (AMD EPYC, Intel Xeon)."]}